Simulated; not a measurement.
{"formula": "Tl3SnBr6", "space_group": "R-3", "property": "Bader charges", "method": {"name": "r²SCAN+rVV10, with Bader's analysis of the density", "program": "our DFT code", "known_error": "In our tests on over 100 crystals, our DFT code's and VASP's mean charges of an element differed by 0.01 e in the median, and by about 0.3 e at most, in perchlorates, where our DFT code's match a calculation with all the electrons."}, "notes": ["Sites are numbered by element in the order of the structure's list, and are given only where an element's atoms differ by 0.05 e or more.", "A Bader charge is not an oxidation state: in a salt it's usually smaller, and in an alloy it also counts how the atoms share the space.", "Our own script averages the atoms' charges, and gives any maximum of the density on a bond between two like atoms of a non-metal or metalloid to those atoms.", "The values leave out spin–orbit coupling.", "The remaining notes are on the crystal's structure and ground state.", "Without spin–orbit coupling, the gap in r²SCAN+rVV10 of a halide of Tl or Pb is typically about 10% too narrow."], "values": {"mean_charges_e": {"Tl": 0.69, "Sn": 1.49, "Br": -0.59}, "charges_of_unlike_sites_e": {"Sn1": 1.2, "Sn2": 1.79, "Br1": -0.64, "Br2": -0.55}, "mean_basin_volumes_Å3": {"Tl": 34.2, "Sn": 18.5, "Br": 37.8}}, "structure": {"cell": {"a": 12.993, "c": 14.531}, "sites": [["Tl", "18f", 0.0558, 0.2576, 0.2236], ["Sn", "3a", 0, 0, 0], ["Sn", "3b", 0, 0, 0.5], ["Br", "18f", 0.0458, 0.2021, 0.8832], ["Br", "18f", 0.084, 0.1911, 0.604]], "relaxed_in": "r²SCAN+rVV10", "starting_structure": "a calculated one from the Alexandria database"}, "ground_state": {"method": "r²SCAN+rVV10", "program": "our DFT code", "energy_above_hull_meV_per_atom": 64, "magnetic_order": "none"}, "run_times": {"this_property": ["Our DFT code, r²SCAN+rVV10 single point with Bader charges (20 atoms, 54 k-points): 15 s on 16 vCPUs (Intel Xeon)."]}}